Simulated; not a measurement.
{"material": "amorphous Zr₀.₇Er₀.₃O₁.₈₅ on Si", "family": "amorphous insulators on silicon, germanium and other cubic channels", "design": {"channel": "Si", "host": "Zr", "guest": "Er", "share": 0.3, "nitrogen": 0}, "what": "one periodic stack of amorphous Zr₀.₇Er₀.₃O₁.₈₅ and Si(001), with two interfaces", "formula": "Er12Zr28O90Si88", "method": "A stack is periodic, with two abrupt interfaces on Si(001), and has no native oxide, interlayer, hydrogen or fixed charge. The insulator has just enough extra anions to take the electrons of the faces' cut bonds. The insulator was melted and quenched between the faces by the learned potential PET-MAD, with every mass set to 25 u, under restraints that keep the channel whole, its back bonds free of anions, the anions apart and the film unpolarised. Then r²SCAN relaxed it for up to about eight steps at one k-point, with the channel's inner planes held, and lined up the two sides by the potentials at their atoms. The insulator's edges are medians over 6 cells of the glass alone, which PET-MAD quenched and r²SCAN relaxed. They are from PBE0 with 1/ε∞ of exact exchange, in one snapshot of PET-MAD's zero-point and 300 K vibrations. The channel's edges are HSE06's at r²SCAN's lattice, with the valence edge raised as spin–orbit coupling raises r²SCAN's. The code is our DFT code, but for the channel's lattice and spin–orbit shift and the glass's ε∞, which are VASP's.", "check_against_measurements": {"summary": "This method failed its check, against internal photoemission from one group on 12 channels and photoemission from seven groups on silicon. Between channels, a change in the insulator's conduction edge over the channel's valence edge was 0.68 eV off (root mean square), where 0.5 was allowed and predicting no change gives 0.70. A change of insulator was 0.69 eV off for electrons, against 0.64, and 0.87 for holes, against 0.92. Without silica, both were about twice as far off as predicting no change. Against internal photoemission, the conduction edges of insulators other than silica lay 0.5 eV too low on silicon, on average, and 0.5 eV too high on germanium. Barriers for holes were 0.7 eV too high on average, and Al₂O₃'s and HfO₂'s on silicon 0.9 to 2.3 eV too high. Nine of the alloy channels weren't compared, SiGe among them. The channel's gap, which the barrier for electrons subtracts, is unchecked, as are the density, the permittivity and the bonds.", "properties": {}}, "known_limit": "Where our DFT code holds a lanthanide's 4f shell in the core, it uses pslibrary's PAW files with an added f projector. That projector was set by agreement with VASP, so a repeat in VASP isn't wholly independent.", "caveats": ["The potential feels no long-range field, and it sets where the ions near the interface end up, and so the interface's dipole. Melting eight pairs again in r²SCAN moved their mean barriers by up to 0.7 eV, and the standard errors leave that out.", "A stack has a gap if r²SCAN gives it over 0.3 eV at its one k-point. The others are averaged in, and the mean is unsound if they are the majority.", "The learned potential treated Er as Y. DFT has Er with its 4f shell in the core, so the edges leave out any 4f levels.", "By our own rule, a cell is partly crystallised if its cations' strongest Bragg peak is over half a perfect crystal's. Glassy ones have 0.15 to 0.4 of it, and some lie between.", "The hybrid's gaps of these glasses can miss those of real films by about 2 eV either way. Silica's is 9.9 eV against a measured 8.9 (Afanas'ev and Stesmans, 2000)."], "why_null": "On silicon, melts by this potential put the conduction edges of Al₂O₃, AlN and ZrO₂ 0.9 to 1.7 eV below those from internal photoemission, so such melts' barriers are left null where the cations are mostly Al or mostly Zr.", "against_photoemission": "This very pair wasn't compared. In the check's ZrO₂ on Si, the insulator's conduction edge over the channel's valence edge is 0.57 eV below the median of 3 series of measurements (whose values span 1.0 eV), and the barrier for holes is 0.30 eV above the median of 3 series of measurements (whose values span 0.6 eV). This design may miss by another amount.", "this_stack": {"electron_barrier_ev": null, "hole_barrier_ev": null, "r2scan_gap_at_one_k_point_ev": 0.066}, "mean_of_all_stacks": {"electron_barrier_ev": null, "hole_barrier_ev": null, "percent_with_a_gap": 90.0}, "partly_crystallised": false, "strongest_bragg_peak_of_the_cations": 0.269, "mean_atom_of_the_channel_faces": {"bonds_to_insulator_anions": 1.938, "bonds_to_insulator_cations": 0.0, "bonds_along_the_face": 0.125, "share_with_under_four_bonds": 0.0}, "largest_force_left_ev_angstrom": 0.071, "quench_ps": 13.8, "structure_from_learned_potential": {"lattice_angstrom": [[10.88, 0.0, 0.0], [0.0, 10.88, 0.0], [0.0, 0.0, 31.667]], "sites_fractional": [["Si", 0.0434, 0.0538, 0.4305], ["Si", 0.2092, 0.2069, 0.4294], ["Si", 0.028, 0.5215, 0.4374], ["Si", 0.2436, 0.7257, 0.4329], ["Si", 0.5138, 0.0267, 0.4241], ["Si", 0.7319, 0.2247, 0.4282], ["Si", 0.5393, 0.5211, 0.4284], ["Si", 0.7331, 0.7471, 0.4289], ["Si", 0.1232, 0.3744, 0.3903], ["Si", 0.3682, 0.132, 0.3845], ["Si", 0.1315, 0.8788, 0.3924], ["Si", 0.379, 0.6179, 0.3879], ["Si", 0.6338, 0.3736, 0.3851], ["Si", 0.8816, 0.1246, 0.3865], ["Si", 0.6233, 0.8797, 0.384], ["Si", 0.8833, 0.6294, 0.3911], ["Si", 0.0004, 0.2548, 0.344], ["Si", 0.2492, 0.9974, 0.3441], ["Si", 0.0045, 0.7551, 0.3465], ["Si", 0.2496, 0.4959, 0.3451], ["Si", 0.5, 0.2543, 0.3432], ["Si", 0.7539, 0.0018, 0.3431], ["Si", 0.4977, 0.7488, 0.3438], ["Si", 0.7585, 0.5047, 0.3448], ["Si", 0.125, 0.125, 0.3006], ["Si", 0.375, 0.375, 0.3006], ["Si", 0.125, 0.625, 0.3006], ["Si", 0.375, 0.875, 0.3006], ["Si", 0.625, 0.125, 0.3006], ["Si", 0.875, 0.375, 0.3006], ["Si", 0.625, 0.625, 0.3006], ["Si", 0.875, 0.875, 0.3006], ["Si", 0.0, 0.0, 0.2577], ["Si", 0.25, 0.25, 0.2577], ["Si", 0.0, 0.5, 0.2577], ["Si", 0.25, 0.75, 0.2577], ["Si", 0.5, 0.0, 0.2577], ["Si", 0.75, 0.25, 0.2577], ["Si", 0.5, 0.5, 0.2577], ["Si", 0.75, 0.75, 0.2577], ["Si", 0.125, 0.375, 0.2147], ["Si", 0.375, 0.125, 0.2147], ["Si", 0.125, 0.875, 0.2147], ["Si", 0.375, 0.625, 0.2147], ["Si", 0.625, 0.375, 0.2147], ["Si", 0.875, 0.125, 0.2147], ["Si", 0.625, 0.875, 0.2147], ["Si", 0.875, 0.625, 0.2147], ["Si", 0.0, 0.25, 0.1718], ["Si", 0.25, 0.0, 0.1718], ["Si", 0.0, 0.75, 0.1718], ["Si", 0.25, 0.5, 0.1718], ["Si", 0.5, 0.25, 0.1718], ["Si", 0.75, 0.0, 0.1718], ["Si", 0.5, 0.75, 0.1718], ["Si", 0.75, 0.5, 0.1718], ["Si", 0.125, 0.125, 0.1288], ["Si", 0.375, 0.375, 0.1288], ["Si", 0.125, 0.625, 0.1288], ["Si", 0.375, 0.875, 0.1288], ["Si", 0.625, 0.125, 0.1288], ["Si", 0.875, 0.375, 0.1288], ["Si", 0.625, 0.625, 0.1288], ["Si", 0.875, 0.875, 0.1288], ["Si", 0.9997, 0.9988, 0.0845], ["Si", 0.2485, 0.2527, 0.086], ["Si", 0.0006, 0.4983, 0.0854], ["Si", 0.2594, 0.7422, 0.0883], ["Si", 0.5042, 0.9947, 0.0852], ["Si", 0.7445, 0.2549, 0.0835], ["Si", 0.4989, 0.5028, 0.0809], ["Si", 0.7483, 0.7513, 0.0832], ["Si", 0.1245, 0.3725, 0.0412], ["Si", 0.3752, 0.1252, 0.046], ["Si", 0.133, 0.8606, 0.0469], ["Si", 0.3797, 0.6411, 0.0384], ["Si", 0.6216, 0.3761, 0.0337], ["Si", 0.8692, 0.1251, 0.0417], ["Si", 0.6221, 0.8716, 0.0371], ["Si", 0.8783, 0.6249, 0.0415], ["Si", 0.9801, 0.2594, 0.9971], ["Si", 0.2621, 0.9826, 0.0065], ["Si", 0.0311, 0.7276, 0.0002], ["Si", 0.2316, 0.5231, 0.0011], ["Si", 0.5064, 0.2165, 0.9952], ["Si", 0.7288, 0.023, 0.995], ["Si", 0.4809, 0.8043, 0.9772], ["Si", 0.7819, 0.4852, 0.994], ["O", 0.2439, 0.416, 0.6973], ["Er", 0.9653, 0.5021, 0.922], ["Zr", 0.619, 0.4862, 0.532], ["O", 0.4716, 0.8267, 0.6385], ["O", 0.8946, 0.3797, 0.9827], ["O", 0.9493, 0.2465, 0.5495], ["O", 0.7606, 0.0382, 0.5278], ["O", 0.9583, 0.629, 0.871], ["O", 0.9902, 0.4718, 0.483], ["O", 0.8265, 0.0378, 0.7531], ["O", 0.2972, 0.8999, 0.8866], ["O", 0.6434, 0.2927, 0.8129], ["O", 0.5074, 0.0465, 0.887], ["O", 0.443, 0.5569, 0.553], ["O", 0.4528, 0.3701, 0.7768], ["O", 0.1602, 0.3466, 0.5605], ["O", 0.4216, 0.2233, 0.9517], ["O", 0.4123, 0.3507, 0.6128], ["Er", 0.0577, 0.9639, 0.66], ["O", 0.2309, 0.2206, 0.4794], ["Zr", 0.995, 0.9965, 0.9426], ["O", 0.3214, 0.1174, 0.7569], ["O", 0.1385, 0.5914, 0.549], ["O", 0.1001, 0.0413, 0.8092], ["Zr", 0.41, 0.4594, 0.6688], ["O", 0.6333, 0.6361, 0.4328], ["Er", 0.126, 0.1388, 0.531], ["Zr", 0.3677, 0.9014, 0.5147], ["Er", 0.1021, 0.5312, 0.8298], ["O", 0.4883, 0.0806, 0.6394], ["O", 0.7588, 0.8033, 0.4746], ["O", 0.0218, 0.7958, 0.6272], ["Zr", 0.3428, 0.9603, 0.6163], ["Zr", 0.4979, 0.2066, 0.5877], ["Er", 0.2726, 0.3143, 0.7533], ["O", 0.7923, 0.428, 0.5403], ["O", 0.3852, 0.9283, 0.979], ["Zr", 0.1722, 0.01, 0.7526], ["O", 0.3245, 0.8064, 0.575], ["O", 0.6709, 0.648, 0.5651], ["O", 0.9742, 0.6182, 0.6985], ["Zr", 0.7033, 0.0356, 0.6429], ["O", 0.1115, 0.6071, 0.979], ["O", 0.882, 0.0661, 0.6588], ["O", 0.1635, 0.4173, 0.889], ["Zr", 0.3567, 0.7054, 0.7666], ["O", 0.0051, 0.8014, 0.8117], ["O", 0.7735, 0.2666, 0.4741], ["Zr", 0.0171, 0.7135, 0.7514], ["O", 0.0057, 0.1895, 0.952], ["O", 0.5149, 0.5943, 0.6391], ["O", 0.0282, 0.9844, 0.8827], ["O", 0.3903, 0.0685, 0.5635], ["Zr", 0.7723, 0.2197, 0.5361], ["O", 0.5328, 0.4736, 0.4763], ["Er", 0.8076, 0.5085, 0.713], ["O", 0.0661, 0.1242, 0.7167], ["O", 0.7808, 0.5461, 0.9476], ["Zr", 0.3854, 0.6965, 0.8837], ["O", 0.2985, 0.4485, 0.964], ["Zr", 0.8186, 0.3559, 0.8173], ["Zr", 0.3292, 0.3597, 0.9094], ["Er", 0.1029, 0.7956, 0.5627], ["O", 0.7858, 0.7898, 0.7778], ["O", 0.1848, 0.0243, 0.9638], ["O", 0.7024, 0.5227, 0.8328], ["Zr", 0.6054, 0.2966, 0.7392], ["O", 0.5427, 0.844, 0.5403], ["O", 0.7992, 0.8376, 0.8661], ["Zr", 0.9869, 0.4402, 0.5477], ["O", 0.1661, 0.0027, 0.6043], ["O", 0.799, 0.332, 0.7527], ["O", 0.2528, 0.1773, 0.8904], ["O", 0.9559, 0.5219, 0.605], ["Zr", 0.1589, 0.8706, 0.8437], ["O", 0.8888, 0.188, 0.8286], ["Zr", 0.5512, 0.7319, 0.6865], ["O", 0.1913, 0.9441, 0.5216], ["Zr", 0.3482, 0.0507, 0.9196], ["O", 0.2609, 0.5396, 0.6294], ["O", 0.4457, 0.302, 0.8604], ["O", 0.6066, 0.4526, 0.707], ["O", 0.8062, 0.9975, 0.9509], ["O", 0.9992, 0.8179, 0.9609], ["O", 0.616, 0.9437, 0.6946], ["Er", 0.8467, 0.703, 0.6164], ["O", 0.5886, 0.8525, 0.9451], ["Er", 0.5133, 0.1399, 0.8249], ["O", 0.9004, 0.7818, 0.5524], ["O", 0.4279, 0.5147, 0.8872], ["Er", 0.0768, 0.231, 0.8563], ["O", 0.9163, 0.5609, 0.7855], ["O", 0.2648, 0.8659, 0.7887], ["O", 0.1394, 0.3439, 0.8032], ["Zr", 0.2736, 0.4875, 0.5708], ["O", 0.581, 0.3049, 0.5415], ["O", 0.6645, 0.9955, 0.823], ["Zr", 0.8235, 0.6793, 0.832], ["O", 0.7264, 0.6793, 0.679], ["O", 0.4447, 0.2628, 0.7], ["Er", 0.0793, 0.4863, 0.6613], ["Zr", 0.5001, 0.7105, 0.586], ["O", 0.6182, 0.1204, 0.9825], ["O", 0.6808, 0.1672, 0.5973], ["Zr", 0.7399, 0.862, 0.5357], ["Zr", 0.4477, 0.0772, 0.7039], ["O", 0.2911, 0.9868, 0.683], ["O", 0.0798, 0.8656, 0.7228], ["O", 0.7291, 0.8852, 0.6074], ["O", 0.0108, 0.0655, 0.4795], ["O", 0.1723, 0.6296, 0.7669], ["Zr", 0.6367, 0.9028, 0.8864], ["O", 0.451, 0.9858, 0.4673], ["O", 0.9321, 0.3591, 0.6852], ["O", 0.3149, 0.7632, 0.4754], ["O", 0.6973, 0.1896, 0.6924], ["O", 0.403, 0.7123, 0.9461], ["Zr", 0.8829, 0.19, 0.7097], ["Zr", 0.5192, 0.4512, 0.8316], ["O", 0.513, 0.8068, 0.7491], ["O", 0.6225, 0.1242, 0.434], ["O", 0.9401, 0.392, 0.8641], ["O", 0.5578, 0.1009, 0.757], ["O", 0.2151, 0.6922, 0.8557], ["O", 0.1339, 0.6275, 0.443], ["Zr", 0.6717, 0.9332, 0.7594], ["Er", 0.8862, 0.9871, 0.8207], ["O", 0.5347, 0.7775, 0.8607], ["O", 0.4214, 0.6044, 0.8117], ["O", 0.4018, 0.6252, 0.7109]]}, "structure_after_r2scan": {"lattice_angstrom": [[10.88, 0.0, 0.0], [0.0, 10.88, 0.0], [0.0, 0.0, 31.667]], "sites_fractional": [["Si", 0.0404, 0.0539, 0.4283], ["Si", 0.2035, 0.2051, 0.4282], ["Si", 0.0241, 0.523, 0.4366], ["Si", 0.2372, 0.7294, 0.4347], ["Si", 0.5061, 0.0245, 0.429], ["Si", 0.7263, 0.2218, 0.4296], ["Si", 0.5334, 0.5197, 0.4294], ["Si", 0.7279, 0.743, 0.4299], ["Si", 0.1216, 0.3754, 0.3898], ["Si", 0.3665, 0.13, 0.3855], ["Si", 0.1279, 0.8789, 0.3916], ["Si", 0.3756, 0.6217, 0.3892], ["Si", 0.6304, 0.3735, 0.3859], ["Si", 0.8762, 0.125, 0.386], ["Si", 0.6172, 0.8789, 0.3863], ["Si", 0.8797, 0.6298, 0.3907], ["Si", 0.9986, 0.254, 0.3441], ["Si", 0.2491, 0.9967, 0.3442], ["Si", 0.0031, 0.7538, 0.3465], ["Si", 0.2495, 0.4975, 0.3459], ["Si", 0.4989, 0.2519, 0.3442], ["Si", 0.7496, 0.999, 0.3443], ["Si", 0.4967, 0.7484, 0.3445], ["Si", 0.7565, 0.5031, 0.3452], ["Si", 0.125, 0.125, 0.3006], ["Si", 0.375, 0.375, 0.3006], ["Si", 0.125, 0.625, 0.3006], ["Si", 0.375, 0.875, 0.3006], ["Si", 0.625, 0.125, 0.3006], ["Si", 0.875, 0.375, 0.3006], ["Si", 0.625, 0.625, 0.3006], ["Si", 0.875, 0.875, 0.3006], ["Si", 0.0, 0.0, 0.2577], ["Si", 0.25, 0.25, 0.2577], ["Si", 0.0, 0.5, 0.2577], ["Si", 0.25, 0.75, 0.2577], ["Si", 0.5, 0.0, 0.2577], ["Si", 0.75, 0.25, 0.2577], ["Si", 0.5, 0.5, 0.2577], ["Si", 0.75, 0.75, 0.2577], ["Si", 0.125, 0.375, 0.2147], ["Si", 0.375, 0.125, 0.2147], ["Si", 0.125, 0.875, 0.2147], ["Si", 0.375, 0.625, 0.2147], ["Si", 0.625, 0.375, 0.2147], ["Si", 0.875, 0.125, 0.2147], ["Si", 0.625, 0.875, 0.2147], ["Si", 0.875, 0.625, 0.2147], ["Si", 0.0, 0.25, 0.1718], ["Si", 0.25, 0.0, 0.1718], ["Si", 0.0, 0.75, 0.1718], ["Si", 0.25, 0.5, 0.1718], ["Si", 0.5, 0.25, 0.1718], ["Si", 0.75, 0.0, 0.1718], ["Si", 0.5, 0.75, 0.1718], ["Si", 0.75, 0.5, 0.1718], ["Si", 0.125, 0.125, 0.1288], ["Si", 0.375, 0.375, 0.1288], ["Si", 0.125, 0.625, 0.1288], ["Si", 0.375, 0.875, 0.1288], ["Si", 0.625, 0.125, 0.1288], ["Si", 0.875, 0.375, 0.1288], ["Si", 0.625, 0.625, 0.1288], ["Si", 0.875, 0.875, 0.1288], ["Si", 0.001, 0.997, 0.0852], ["Si", 0.2488, 0.2525, 0.0867], ["Si", 0.0004, 0.4979, 0.0856], ["Si", 0.2601, 0.7421, 0.0888], ["Si", 0.5037, 0.9947, 0.086], ["Si", 0.745, 0.2534, 0.0839], ["Si", 0.4994, 0.5026, 0.0815], ["Si", 0.7487, 0.7505, 0.0838], ["Si", 0.1246, 0.3707, 0.0419], ["Si", 0.3726, 0.1232, 0.047], ["Si", 0.133, 0.8598, 0.0477], ["Si", 0.3796, 0.6402, 0.0388], ["Si", 0.6212, 0.3748, 0.0345], ["Si", 0.8702, 0.1211, 0.0431], ["Si", 0.6231, 0.872, 0.0386], ["Si", 0.8769, 0.6238, 0.0417], ["Si", 0.9812, 0.2547, 0.9999], ["Si", 0.2625, 0.9797, 0.0069], ["Si", 0.0311, 0.7263, 0.0015], ["Si", 0.2313, 0.5213, 0.0029], ["Si", 0.5073, 0.2132, 0.9981], ["Si", 0.73, 0.0208, 0.9965], ["Si", 0.4819, 0.7998, 0.9808], ["Si", 0.7836, 0.4803, 0.9953], ["O", 0.2199, 0.3969, 0.6961], ["Er", 0.9681, 0.4966, 0.9246], ["Zr", 0.6058, 0.4778, 0.5322], ["O", 0.4798, 0.8016, 0.6462], ["O", 0.8955, 0.3742, 0.9851], ["O", 0.9396, 0.2412, 0.5491], ["O", 0.7538, 0.0319, 0.5294], ["O", 0.9672, 0.6221, 0.8742], ["O", 0.9812, 0.4707, 0.4817], ["O", 0.8198, 0.0383, 0.7561], ["O", 0.3065, 0.9032, 0.8841], ["O", 0.6566, 0.2987, 0.8162], ["O", 0.5195, 0.0439, 0.8935], ["O", 0.4371, 0.5495, 0.5564], ["O", 0.457, 0.375, 0.7864], ["O", 0.1483, 0.3464, 0.5565], ["O", 0.421, 0.2199, 0.955], ["O", 0.3893, 0.3321, 0.6124], ["Er", 0.0228, 0.9378, 0.6648], ["O", 0.225, 0.2181, 0.4785], ["Zr", 0.9961, 0.9941, 0.9419], ["O", 0.306, 0.147, 0.7524], ["O", 0.128, 0.5971, 0.5498], ["O", 0.1086, 0.0327, 0.8068], ["Zr", 0.3783, 0.444, 0.6654], ["O", 0.6316, 0.6303, 0.437], ["Er", 0.1114, 0.1413, 0.526], ["Zr", 0.3592, 0.9013, 0.5211], ["Er", 0.1121, 0.528, 0.8366], ["O", 0.4832, 0.0807, 0.6438], ["O", 0.7558, 0.801, 0.4752], ["O", 0.9983, 0.7753, 0.6296], ["Zr", 0.3465, 0.9387, 0.6278], ["Zr", 0.4863, 0.1941, 0.5889], ["Er", 0.2783, 0.3413, 0.7575], ["O", 0.7804, 0.421, 0.5413], ["O", 0.3883, 0.9274, 0.981], ["Zr", 0.1813, 0.0111, 0.7479], ["O", 0.3245, 0.7944, 0.5804], ["O", 0.6655, 0.6374, 0.5667], ["O", 0.0009, 0.6018, 0.7032], ["Zr", 0.685, 0.0178, 0.6433], ["O", 0.1116, 0.6055, 0.9805], ["O", 0.8577, 0.0561, 0.6616], ["O", 0.1717, 0.4142, 0.8918], ["Zr", 0.3727, 0.6966, 0.7686], ["O", 0.011, 0.7933, 0.8121], ["O", 0.7671, 0.2619, 0.4759], ["Zr", 0.0508, 0.6973, 0.7544], ["O", 0.0073, 0.1836, 0.9549], ["O", 0.5122, 0.5641, 0.6416], ["O", 0.0372, 0.9876, 0.8821], ["O", 0.3861, 0.0468, 0.5709], ["Zr", 0.7605, 0.213, 0.5377], ["O", 0.5181, 0.4676, 0.4768], ["Er", 0.8336, 0.5069, 0.7207], ["O", 0.0494, 0.0997, 0.7149], ["O", 0.7854, 0.5383, 0.9483], ["Zr", 0.3927, 0.7031, 0.8849], ["O", 0.304, 0.4473, 0.9669], ["Zr", 0.8336, 0.3525, 0.8207], ["Zr", 0.3394, 0.3603, 0.9126], ["Er", 0.0957, 0.7945, 0.5695], ["O", 0.7791, 0.8014, 0.7855], ["O", 0.1873, 0.0189, 0.9633], ["O", 0.7194, 0.5239, 0.8381], ["Zr", 0.6099, 0.3213, 0.746], ["O", 0.5358, 0.833, 0.5427], ["O", 0.816, 0.838, 0.8707], ["Zr", 0.973, 0.4347, 0.5456], ["O", 0.168, 0.9576, 0.6211], ["O", 0.8135, 0.3307, 0.7568], ["O", 0.267, 0.1782, 0.8893], ["O", 0.9457, 0.5113, 0.6036], ["Zr", 0.1664, 0.8723, 0.8419], ["O", 0.9009, 0.1834, 0.8306], ["Zr", 0.5652, 0.6726, 0.6916], ["O", 0.1813, 0.9503, 0.5321], ["Zr", 0.3534, 0.0485, 0.9208], ["O", 0.2439, 0.5293, 0.6278], ["O", 0.4795, 0.3064, 0.8711], ["O", 0.6325, 0.4917, 0.7268], ["O", 0.803, 0.9954, 0.951], ["O", 0.9982, 0.8184, 0.9626], ["O", 0.6134, 0.9667, 0.7013], ["Er", 0.833, 0.6827, 0.6131], ["O", 0.5958, 0.8449, 0.9501], ["Er", 0.5389, 0.1467, 0.8343], ["O", 0.8955, 0.7806, 0.5536], ["O", 0.4282, 0.5187, 0.8902], ["Er", 0.0874, 0.2273, 0.8575], ["O", 0.9275, 0.5636, 0.7868], ["O", 0.2699, 0.8552, 0.786], ["O", 0.1431, 0.3439, 0.8069], ["Zr", 0.2594, 0.4877, 0.5673], ["O", 0.57, 0.2974, 0.5434], ["O", 0.68, 0.0027, 0.83], ["Zr", 0.8348, 0.6837, 0.8345], ["O", 0.7445, 0.6574, 0.6776], ["O", 0.4511, 0.2954, 0.7051], ["Er", 0.0667, 0.4709, 0.6588], ["Zr", 0.4987, 0.7035, 0.5895], ["O", 0.6207, 0.1203, 0.9851], ["O", 0.6698, 0.1561, 0.5988], ["Zr", 0.7341, 0.8553, 0.5361], ["Zr", 0.4558, 0.0987, 0.7096], ["O", 0.3187, 0.9774, 0.6943], ["O", 0.0892, 0.8518, 0.7224], ["O", 0.7148, 0.8701, 0.6084], ["O", 0.0055, 0.0607, 0.4775], ["O", 0.195, 0.6022, 0.7732], ["Zr", 0.6545, 0.904, 0.8934], ["O", 0.4449, 0.9897, 0.4735], ["O", 0.9252, 0.3521, 0.686], ["O", 0.2996, 0.7727, 0.4783], ["O", 0.6821, 0.2054, 0.7008], ["O", 0.4023, 0.7152, 0.9473], ["Zr", 0.871, 0.1843, 0.7113], ["Zr", 0.5356, 0.4581, 0.8385], ["O", 0.5307, 0.7792, 0.7474], ["O", 0.6172, 0.1215, 0.4362], ["O", 0.9515, 0.3839, 0.8689], ["O", 0.5423, 0.098, 0.7673], ["O", 0.2209, 0.6937, 0.8571], ["O", 0.1306, 0.627, 0.4443], ["Zr", 0.6652, 0.9361, 0.7637], ["Er", 0.8917, 0.9827, 0.8203], ["O", 0.5501, 0.7811, 0.8672], ["O", 0.4414, 0.6147, 0.8173], ["O", 0.3984, 0.5896, 0.7158]]}, "definitions": "The barrier for holes is the channel's valence edge less the insulator's, and that for electrons is the insulator's conduction edge less the channel's. By our own rule, the glass's valence edge passes over one filled level for every 20 anions, which in oxides usually puts it 0.2 to 0.7 eV under the highest, and with nitrogen can put it further. Its conduction edge passes over up to as many empty levels that are spread over fewer than ten atoms.", "run_times": ["r²SCAN and HSE06 on the channel's crystal in our DFT code (8 atoms): 26 s on 16 vCPUs (Intel Xeon).", "melt, quench and vibrations of the glass with PET-MAD, 6 runs (97 atoms): 1,962 to 2,021 s each on 4 vCPUs (AMD EPYC).", "r²SCAN relaxation of the glass in our DFT code, 6 runs (97 atoms): 93 to 653 s each on 16 vCPUs (AMD EPYC, Intel Xeon).", "levels of the glass in our DFT code, once with HSE06 and twice with dielectric-dependent PBE0, 6 runs (97 atoms): 244 to 417 s each on 16 vCPUs (AMD EPYC, Intel Xeon).", "melt and quench of the insulator on the channel with PET-MAD, 10 runs (218 atoms): 455 to 1,350 s each on 16 vCPUs (AMD EPYC, Intel Xeon).", "r²SCAN relaxation of the stack in our DFT code, 10 runs (218 atoms): 136 to 282 s each on 16 vCPUs (AMD EPYC, Intel Xeon)."]}